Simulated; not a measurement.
{"material": "amorphous SiO₂/largely crystalline HfO₂ with an oxide layer of 75% Ac and 25% Pm", "family": "dipole layers between amorphous silica and largely crystalline hafnia", "design": {"dopant": "Ac", "codopant": "Pm", "share": 25}, "added_cations_1e14_per_cm2": {"Ac": 5.44, "Pm": 1.81}, "method": "Learned potentials made this structure. NEP89 quenched the two films, and PET-MAD relaxed them, and then, with every mass set to 25 u, melted the middle of the stack at 5000 K, held it at 3200 K for 4.5 ps, cooled it to 1400 K in 9 ps and then to 100 K, and relaxed it. r²SCAN in our DFT code at 500 eV (PAW, Γ point, dipole correction) then relaxed it for up to 12 steps, towards 0.12 eV/Å. Atoms tagged 0 stayed where the potentials put them, and those tagged 2 moved as one body. The undoped stacks' and crystalline oxides' values were calculated beforehand in our DFT code, with the same PAW files. A threshold shift is the vacuum step of a blank, which is the same stack with a layer of HfO₂, less this stack's. The learned potential is poor for open 4f shells, so it melted La in place of Pm, and only the DFT relaxation tells the two apart. There Pm is trivalent, with its 4f electrons held in the core, so their levels are left out of the gap.", "check_against_measurements": "This method missed its check: for six elements, differences between mean shifts were 0.32 V off, where 0.25 was allowed and predicting no change gives 0.44. That supports a large change's direction, and not its size. The other quantities are unchecked. No measured shift was compared for Ac. No measured shift was compared for Pm.", "limits": "There is no silicon channel, gate metal or fixed charge, and the layer was put at the interface by hand. The potentials have no explicit long-range electrostatics. PET-MAD's energies favour large dipoles more than r²SCAN's do, so it probably exaggerates differences between layers. The slab's free faces can set its gap. The melt's height is fixed by an assumed volume for each oxide, which the added thickness mostly repeats.", "note": "This is one small glass. Its step scatters from glass to glass by 0.6 to 1.2 V, depending on the layer, so only the mean of many is a prediction. A state's shares are as our DFT code divides it among the atoms, and another division would give other shares.", "caution": "Some of these results are doubtful; see the notes after them.", "zero_of_the_shifts": "The blank only adds HfO₂ to HfO₂, which should shift nothing, yet its vacuum step lies 0.26 ± 0.05 V from that of the stack with no layer, for an unknown cause. So the zero of these shifts is unsure by about that much, and those from the blank were mostly more negative than the measured ones.", "threshold_shift_of_all_cells_V": {"mean": -0.536, "standard_error": 0.059, "cells": 127, "mean_from_the_stack_with_no_layer": -0.267}, "r2SCAN": {"vacuum_step_hafnia_less_silica_eV": -0.911, "slab_gap_eV": 3.884, "highest_filled_state_shares": {"O": 0.95, "Si": 0.01, "Hf": 0.01, "Ac": 0.03, "Pm": 0.01}, "lowest_empty_state_shares": {"O": 0.39, "Si": 0.0, "Hf": 0.61, "Ac": 0.0, "Pm": 0.0}, "threshold_shift_V": -0.911, "largest_force_left_eV_per_angstrom": 0.321, "dopants": {"Ac": {"effective_coordination_number": 4.88, "oxygen_bond_angstrom": 2.506, "share_of_its_oxygens_on_Si": 0.54, "share_of_its_oxygens_on_Hf": 0.5}, "Pm": {"effective_coordination_number": 5.23, "oxygen_bond_angstrom": 2.37, "share_of_its_oxygens_on_Si": 0.58, "share_of_its_oxygens_on_Hf": 0.33}}, "Si_O_Si_bridges": 41, "oxygens_on_one_Si": 15, "O_O_bonds": 0}, "structure_from_the_learned_potentials": {"cell_angstrom": [10.5, 10.5, 30.0], "elements": "O O Si O O O O O O Si Si Si Si O O Si O Si O O O Si Si O O Si O O Si O O O O Si O Si Si O O Si O O O O O O O O Si O O O Si O O O O Si Si Si Si O Si Si O O O O O Si O O Hf O O Hf O Hf Hf O O O Hf Hf O O Hf O Hf O Hf O O O Hf O Hf O O O O O Hf O O O O O O O O O O O O O O O O Hf O O Hf Hf O O O Hf O O Hf Hf O O O Hf O O Hf Hf O Hf Hf Hf O Ac O Ac O O O Pm Pm O Ac O Ac O O O O O Ac Ac", "tags": "11001001010010001110111011101010100111100110100101100101011000010011101021212121212121112222221211111221222211121111211111121122221122221221212211111111111111111111", "positions_angstrom": [[0.661, 3.674, 12.34], [4.391, 8.634, 9.973], [0.344, 5.976, 6.301], [9.718, 9.804, 5.489], [4.517, 2.166, 10.458], [4.152, 6.838, 7.988], [7.251, 0.693, 5.374], [7.88, 5.734, 9.178], [0.529, 8.757, 7.608], [5.78, 9.652, 13.832], [0.458, 9.596, 8.98], [3.5, 6.407, 6.56], [7.233, 3.714, 11.86], [6.832, 5.11, 6.851], [0.654, 3.058, 8.032], [5.507, 4.121, 6.719], [7.0, 10.182, 9.874], [9.998, 9.782, 11.617], [7.467, 7.656, 10.888], [6.113, 8.684, 7.993], [2.046, 2.22, 10.128], [5.1, 3.601, 9.855], [8.368, 6.281, 10.617], [4.323, 5.068, 6.104], [0.122, 0.76, 11.723], [3.046, 9.053, 10.794], [2.754, 5.043, 12.726], [5.189, 3.599, 8.227], [0.62, 2.11, 9.356], [5.562, 2.706, 5.847], [6.055, 3.738, 12.982], [8.28, 10.356, 7.577], [8.445, 0.695, 18.779], [6.818, 10.139, 8.26], [4.544, 0.043, 5.457], [3.168, 1.692, 11.165], [2.045, 3.674, 13.233], [5.953, 9.328, 12.188], [9.794, 9.327, 10.047], [5.759, 1.071, 6.01], [3.595, 9.379, 7.608], [7.728, 5.29, 11.762], [6.64, 3.459, 10.381], [9.48, 6.137, 7.23], [2.938, 2.36, 12.66], [8.721, 3.647, 7.581], [3.735, 7.748, 5.598], [1.778, 9.007, 9.786], [0.486, 8.895, 5.974], [10.023, 2.665, 10.386], [9.94, 6.386, 10.818], [1.92, 6.02, 6.778], [4.563, 8.34, 8.412], [9.986, 5.712, 21.027], [1.916, 9.595, 5.529], [4.278, 4.865, 10.433], [0.292, 7.362, 5.404], [7.196, 9.249, 11.177], [4.44, 0.13, 17.001], [8.717, 0.44, 6.105], [3.476, 9.358, 5.979], [0.119, 4.393, 5.822], [10.071, 3.192, 6.816], [10.049, 2.351, 12.141], [9.642, 1.796, 6.104], [0.574, 0.648, 8.604], [2.898, 7.86, 11.854], [3.12, 0.061, 11.435], [2.076, 3.588, 14.831], [8.234, 5.179, 7.718], [8.444, 9.762, 12.107], [5.866, 0.78, 7.607], [6.496, 5.946, 23.1], [6.758, 3.38, 20.415], [4.748, 7.06, 22.809], [4.005, 7.213, 15.787], [6.495, 4.573, 24.572], [4.942, 4.278, 20.564], [1.249, 3.283, 24.2], [6.696, 3.614, 16.152], [2.998, 4.574, 24.571], [6.451, 0.413, 20.97], [8.248, 8.533, 24.196], [2.933, 1.326, 19.104], [1.25, 9.788, 22.613], [4.845, 8.34, 14.168], [8.234, 4.797, 20.458], [10.006, 0.634, 20.96], [2.996, 5.946, 23.097], [2.997, 9.823, 24.572], [9.997, 0.7, 23.096], [9.997, 4.576, 24.573], [2.998, 2.133, 24.626], [6.498, 7.382, 24.625], [0.957, 9.462, 20.501], [1.249, 4.537, 22.616], [7.015, 5.606, 15.833], [7.79, 5.533, 18.652], [3.886, 9.253, 16.432], [2.863, 6.341, 17.149], [6.455, 5.888, 20.959], [8.246, 4.538, 22.617], [8.248, 3.282, 24.199], [1.142, 0.199, 18.866], [9.998, 2.134, 24.624], [2.996, 7.382, 24.622], [4.748, 1.811, 22.809], [9.998, 7.385, 24.624], [6.846, 8.673, 19.748], [1.208, 5.294, 18.786], [9.716, 8.616, 20.274], [8.246, 9.787, 22.612], [4.826, 5.366, 18.917], [10.266, 9.62, 15.194], [3.253, 1.277, 17.068], [2.952, 5.262, 20.854], [8.247, 7.062, 22.808], [4.509, 7.791, 19.685], [4.358, 2.677, 19.523], [6.278, 6.867, 18.964], [4.716, 0.037, 18.668], [3.111, 0.166, 20.814], [10.223, 1.701, 19.002], [6.497, 0.697, 23.099], [10.086, 2.496, 17.171], [1.552, 2.644, 19.672], [9.997, 9.826, 24.565], [1.248, 8.533, 24.196], [4.747, 9.784, 22.615], [1.249, 1.814, 22.809], [8.284, 9.945, 20.439], [0.96, 4.41, 20.508], [4.748, 4.535, 22.614], [6.498, 2.132, 24.625], [6.498, 9.824, 24.571], [4.748, 8.53, 24.198], [9.083, 5.889, 15.824], [8.247, 1.813, 22.808], [2.997, 0.697, 23.1], [2.946, 6.483, 19.101], [1.247, 7.062, 22.807], [4.97, 9.584, 20.466], [9.996, 5.948, 23.1], [4.748, 3.282, 24.198], [10.178, 1.943, 13.787], [5.159, 6.255, 12.645], [9.627, 3.385, 19.966], [8.936, 0.981, 15.342], [4.89, 0.502, 13.973], [7.256, 9.658, 14.536], [7.144, 6.59, 14.124], [9.036, 7.894, 14.214], [4.872, 2.749, 14.76], [2.302, 7.441, 14.786], [0.602, 4.716, 16.491], [4.884, 5.524, 14.997], [1.735, 5.821, 10.779], [1.934, 7.959, 19.857], [6.045, 7.018, 16.957], [0.285, 8.758, 12.564], [5.755, 0.912, 16.47], [8.416, 2.717, 12.288], [2.066, 9.545, 14.117], [6.579, 2.263, 18.309]]}, "structure_after_r2SCAN": {"cell_angstrom": [10.5, 10.5, 30.0], "elements": "O O Si O O O O O O Si Si Si Si O O Si O Si O O O Si Si O O Si O O Si O O O O Si O Si Si O O Si O O O O O O O O Si O O O Si O O O O Si Si Si Si O Si Si O O O O O Si O O Hf O O Hf O Hf Hf O O O Hf Hf O O Hf O Hf O Hf O O O Hf O Hf O O O O O Hf O O O O O O O O O O O O O O O O Hf O O Hf Hf O O O Hf O O Hf Hf O O O Hf O O Hf Hf O Hf Hf Hf O Ac O Ac O O O Pm Pm O Ac O Ac O O O O O Ac Ac", "tags": "11001001010010001110111011101010100111100110100101100101011000010011101021212121212121112222221211111221222211121111211111121122221122221221212211111111111111111111", "positions_angstrom": [[0.59, 3.599, 12.328], [4.387, 8.652, 9.963], [0.344, 5.976, 6.301], [9.718, 9.804, 5.489], [4.524, 2.188, 10.445], [4.152, 6.838, 7.988], [7.251, 0.693, 5.374], [7.829, 5.77, 9.149], [0.529, 8.757, 7.608], [5.625, 9.792, 13.754], [0.458, 9.596, 8.98], [3.5, 6.407, 6.56], [7.278, 3.791, 11.869], [6.832, 5.11, 6.851], [0.654, 3.058, 8.032], [5.507, 4.121, 6.719], [6.927, 10.206, 9.867], [9.89, 9.762, 11.59], [7.563, 7.714, 10.878], [6.113, 8.684, 7.993], [2.036, 2.242, 10.124], [5.137, 3.614, 9.863], [8.431, 6.318, 10.558], [4.323, 5.068, 6.104], [0.19, 0.665, 11.621], [3.026, 9.043, 10.802], [2.702, 5.022, 12.6], [5.189, 3.599, 8.227], [0.608, 2.095, 9.36], [5.562, 2.706, 5.847], [6.07, 3.902, 12.941], [8.28, 10.356, 7.577], [7.621, 0.856, 18.757], [6.818, 10.139, 8.26], [4.544, 0.043, 5.457], [3.177, 1.684, 11.137], [1.994, 3.682, 13.152], [5.895, 9.208, 12.18], [9.762, 9.299, 10.015], [5.759, 1.071, 6.01], [3.595, 9.379, 7.608], [7.884, 5.321, 11.734], [6.68, 3.482, 10.39], [9.48, 6.137, 7.23], [2.916, 2.354, 12.633], [8.721, 3.647, 7.581], [3.735, 7.748, 5.598], [1.775, 9.021, 9.769], [0.486, 8.895, 5.974], [9.959, 2.57, 10.374], [10.016, 6.397, 10.556], [1.92, 6.02, 6.778], [4.563, 8.34, 8.412], [9.216, 5.86, 20.935], [1.916, 9.595, 5.529], [4.31, 4.898, 10.385], [0.292, 7.362, 5.404], [7.144, 9.272, 11.167], [3.598, 0.409, 16.951], [8.717, 0.44, 6.105], [3.476, 9.358, 5.979], [0.119, 4.393, 5.822], [10.071, 3.192, 6.816], [10.047, 2.257, 12.123], [9.642, 1.796, 6.104], [0.574, 0.648, 8.604], [2.858, 7.766, 11.747], [3.139, 0.061, 11.405], [2.074, 3.668, 14.748], [8.234, 5.179, 7.718], [8.328, 9.97, 12.047], [5.866, 0.78, 7.607], [5.707, 6.064, 23.017], [5.982, 3.536, 20.31], [3.958, 7.177, 22.726], [3.577, 7.501, 15.607], [5.706, 4.69, 24.489], [4.169, 4.404, 20.47], [0.46, 3.4, 24.117], [6.277, 3.855, 16.002], [2.209, 4.691, 24.488], [5.671, 0.567, 20.925], [7.459, 8.65, 24.113], [2.116, 1.494, 19.067], [0.461, 9.905, 22.53], [4.481, 8.682, 14.134], [7.47, 4.946, 20.356], [9.21, 0.764, 20.917], [2.207, 6.064, 23.014], [2.208, 9.94, 24.489], [9.208, 0.817, 23.013], [9.208, 4.693, 24.49], [2.208, 2.25, 24.544], [5.708, 7.5, 24.542], [0.143, 9.599, 20.417], [0.46, 4.654, 22.533], [6.617, 5.875, 15.833], [7.005, 5.664, 18.544], [3.262, 9.512, 16.273], [2.45, 6.67, 17.11], [5.704, 6.042, 20.892], [7.456, 4.655, 22.534], [7.459, 3.4, 24.117], [0.341, 0.336, 18.835], [9.208, 2.252, 24.541], [2.207, 7.499, 24.54], [3.958, 1.928, 22.726], [9.208, 7.503, 24.541], [6.068, 8.832, 19.706], [0.615, 5.446, 18.599], [8.916, 8.759, 20.171], [7.457, 9.904, 22.529], [4.107, 5.535, 18.856], [9.756, 9.81, 15.293], [2.245, 1.296, 17.054], [2.186, 5.443, 20.8], [7.458, 7.179, 22.725], [3.771, 7.982, 19.621], [3.546, 2.87, 19.399], [5.537, 7.045, 18.893], [3.97, 0.249, 18.573], [2.344, 0.333, 20.758], [9.422, 1.846, 18.854], [5.708, 0.814, 23.016], [9.184, 2.432, 17.033], [0.732, 2.793, 19.635], [9.208, 9.943, 24.483], [0.459, 8.65, 24.113], [3.958, 9.902, 22.532], [0.46, 1.931, 22.726], [7.498, 10.109, 20.363], [0.198, 4.61, 20.331], [3.959, 4.652, 22.531], [5.709, 2.25, 24.542], [5.709, 9.941, 24.488], [3.959, 8.648, 24.115], [8.746, 6.266, 15.814], [7.458, 1.931, 22.725], [2.208, 0.814, 23.017], [2.267, 6.686, 19.069], [0.458, 7.18, 22.724], [4.205, 9.783, 20.368], [9.207, 6.065, 23.017], [3.959, 3.399, 24.115], [10.233, 1.682, 13.718], [5.06, 6.419, 12.54], [8.843, 3.578, 19.782], [8.375, 1.257, 15.044], [5.289, 0.867, 13.737], [7.019, 9.619, 14.583], [6.844, 6.74, 14.092], [8.701, 8.072, 14.285], [4.683, 2.96, 14.51], [1.738, 7.552, 14.825], [0.605, 5.49, 16.093], [4.523, 5.813, 14.893], [1.803, 5.8, 10.584], [1.173, 8.106, 19.816], [5.487, 7.272, 16.897], [-0.035, 8.725, 12.662], [4.734, 1.383, 16.354], [8.427, 2.741, 12.371], [1.364, 9.974, 14.351], [5.946, 2.539, 18.128]]}, "notes_on_the_results": {"known_limit": "Where our DFT code holds a lanthanide's 4f shell in the core, it uses pslibrary's PAW files with an added f projector. That projector was set by agreement with VASP, so a repeat in VASP isn't wholly independent. "}, "run_times": ["melt and quench of 2 cells with the learned potential PET-MAD, 64 runs (164 atoms): 2,032 to 6,404 s each on 4 vCPUs (AMD EPYC, Intel Xeon).", "r²SCAN relaxation in our DFT code, 127 runs (164 atoms): 385 to 2,608 s each on 16 vCPUs (AMD EPYC, Intel Xeon).", "HSE06 single point in our DFT code, 4 runs (164 atoms): 927 to 1,540 s each on 16 vCPUs (AMD EPYC)."]}